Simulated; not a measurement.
{"formula": "CsK2LiBr4", "space_group": "Cmcm", "property": "Bader charges", "method": {"name": "r²SCAN+rVV10, with Bader's analysis of the density", "program": "our DFT code", "known_error": "In our tests on over 100 crystals, our DFT code's and VASP's mean charges of an element differed by 0.01 e in the median, and by about 0.3 e at most, in perchlorates, where our DFT code's match a calculation with all the electrons."}, "notes": ["A Bader charge is not an oxidation state: in a salt it's usually smaller, and in an alloy it also counts how the atoms share the space.", "Our own script averages the atoms' charges, and gives any maximum of the density on a bond between two like atoms of a non-metal or metalloid to those atoms.", "The remaining notes are on the crystal's structure and ground state.", "The gap of a halide in r²SCAN+rVV10 is typically 25 to 35% too narrow, by our tests."], "structure": {"cell": {"a": 4.541, "b": 15.646, "c": 15.768}, "sites": [["Cs", "4c", 0, 0.1025, 0.25], ["K", "8f", 0, 0.3664, 0.0495], ["Li", "4c", 0, 0.8327, 0.25], ["Br", "4a", 0, 0, 0], ["Br", "4c", 0, 0.4178, 0.25], ["Br", "8f", 0, 0.2638, 0.6252]], "relaxed_in": "r²SCAN+rVV10", "starting_structure": "a calculated one from the Alexandria database"}, "values": {"mean_charges_e": {"Cs": 0.85, "K": 0.83, "Li": 0.9, "Br": -0.85}, "mean_basin_volumes_Å3": {"Cs": 41.1, "K": 21.4, "Li": 3.9, "Br": 47.3}}, "ground_state": {"method": "r²SCAN+rVV10", "program": "our DFT code", "energy_above_hull_meV_per_atom": 15, "magnetic_order": "none"}, "run_times": {"this_property": ["Our DFT code, r²SCAN+rVV10 single point with Bader charges (16 atoms, 80 k-points): 23 s on 16 vCPUs (Intel Xeon)."]}}